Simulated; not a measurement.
{"formula": "RhCuIn2", "space_group": "P4/mmm", "property": "orbital make-up of the electronic states", "method": {"name": "r²SCAN, with Löwdin's projections of the states", "program": "our DFT code", "known_error": "In our tests on 61 crystals, our DFT code and VASP agreed within 0.05 eV on a centre and 1 point on a share nine times in ten, but another choice of orbitals often changes a share by 10 to 60% of itself, and typically moves a centre by 0.1 eV, or by 0.3 for an early metal's d and 0.7 for a metal's p."}, "notes": ["Our DFT code projects the states on free atoms' orbitals, made orthogonal by Löwdin's method, and our own script averages over energy, so counts and shares are approximate.", "A shell's centre is the mean energy of the middle 80% of its filled states, over all its element's atoms, and its marks are the means around their 10% and 90% points. Its count includes its share of the bonds, so a formally empty shell has one too.", "Energies are from the Fermi level, and states are counted down to −12 eV, or −17 for In 5s and In 5p. A shell may have gaps between its marks, so its centre is a mean and needn't be a level. Weight in a distant band can pull a mark far out, and the centre too.", "Densities of states are of both spins, and are converged to about 5%, except beside narrow peaks and in dips. Those at the Fermi level are averaged over about 0.1 eV, so beside a steep edge they take in its tail.", "The rest of the states lies in shells that aren't named, such as most elements' outer s, or in no orbital, as between the atoms. Most metals' empty p shells aren't projected on, so their neighbours' counts and shares take in part of that weight.", "These states are calculated without spin–orbit coupling, which would split In 5p."], "values": {"filled_shells": {"Rh 4d": {"electrons_per_atom": 8.6, "centre_eV": -2.41, "lower_mark_eV": -4.4, "upper_mark_eV": -0.8}, "Cu 3d": {"electrons_per_atom": 9.7, "centre_eV": -3.47, "lower_mark_eV": -4.3, "upper_mark_eV": -2.6}, "In 5s": {"electrons_per_atom": 1.0, "centre_eV": -6.85, "lower_mark_eV": -9.5, "upper_mark_eV": -3.2}, "In 5p": {"electrons_per_atom": 2.2, "centre_eV": -4.12, "lower_mark_eV": -8.1, "upper_mark_eV": -0.9}}, "states_at_the_fermi_level_per_eV_per_atom": 0.36, "mean_states_per_eV_per_atom_in_ranges_from_the_fermi_level": {"−1.5 to 0 eV": 0.47, "−0.3 to 0 eV": 0.42, "0 to 0.3 eV": 0.34, "0 to 1.5 eV": 0.27}, "shares_at_the_fermi_level_percent": {"Rh 4d": 41, "In 5p": 37, "In 5s": 8, "Cu 3d": 5, "the rest": 9}, "states_at_the_fermi_level_per_eV_per_atom_of_its_element": {"Rh 4d": 0.58, "Cu 3d": 0.073, "In 5s": 0.057, "In 5p": 0.27}}, "structure": {"cell": {"a": 4.508, "c": 3.246}, "sites": [["Rh", "1a", 0, 0, 0], ["Cu", "1c", 0.5, 0.5, 0], ["In", "2e", 0, 0.5, 0.5]], "relaxed_in": "r²SCAN", "starting_structure": "a calculated one from the Alexandria database"}, "ground_state": {"method": "r²SCAN", "program": "our DFT code", "energy_above_hull_meV_per_atom": 110, "magnetic_order": "none"}, "notes_on_the_results": {"notes": ["Within 1.5 eV of the Fermi level the density of states, per eV and atom and averaged over about 0.1 eV, is highest (0.63) at the lower end of that range. Within 1.5 eV of the Fermi level it is lowest (0.20) at +1.25 eV.", "The remaining notes are on the crystal's structure and ground state.", "The crystal's relaxation began in space group Pmm2 with 4 atoms in the primitive cell, and ended within 0.03 Å of the higher symmetry of space group P4/mmm."]}, "run_times": {"this_property": ["Our DFT code, r²SCAN single point with density of states (4 atoms, 704 k-points, 4,500-point k-mesh for the density of states): 40 s on 4 vCPUs (AMD EPYC)."]}}